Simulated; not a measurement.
{"formula": "CaPd2Al5", "space_group": "Immm", "property": "optical response and colour of a metal", "method": {"name": "r²SCAN", "program": "dft", "known_error": "In our tests on 21 metals, its reflectance near 633 nm missed the measured one by 4 percentage points in the median, but by 19 to 28 in copper, TiN and AuAl₂, and in an earlier test by 38 in VN."}, "notes": ["The spectrum is that of independent particles, without local fields or spin–orbit coupling. The free electrons' damping isn't calculated, but taken as 0.1 eV. The transitions between bands are smeared by 0.1 eV, and their lifetimes, which would smooth peaks and dips, are left out.", "A reflectance is a flat surface's at normal incidence, and the colour is that of its mirror reflection in daylight. They and ε are means over polarisations. The film is free-standing and has that mean ε, and the sunlight is AM1.5G. The sphere is far smaller than the wavelength, and a value for a range is a mean over photon energy. The dip is the lowest clear local minimum from 390 to 750 nm, and its place is only rough.", "The lowest plasmon is taken as the first energy at which ε₁ rises through zero with an ε₂ under 2, or under 5 if that zero is sharp. The strongest peak of energy loss can lie far higher. Over 8 eV ε₁ often grazes zero, so the plasmon can be many eV wide, and another zero could have counted. Its energy hasn't been tested against measurement."], "values": {"unscreened_plasma_energy_of_free_electrons_eV": 5.3, "least_unscreened_plasma_energy_over_polarisations_eV": 4.93, "polarisation_of_plasmon_and_onset": "along a", "lowest_plasmon_eV": 14.47, "interband_onset_eV": null, "reflectance_percent": {"450 nm": 59, "550 nm": 54, "633 nm": 58, "650 nm": 59}, "permittivity_at_633_nm": {"ε1": -5.3, "ε2": 18}, "dip_in_reflectance": {"wavelength_nm": 570, "reflectance_percent": 52}, "interband_ε2": {"0.5 eV": 48, "0.75 eV": 41, "1 eV": 40, "1.25 eV": 28, "1.5 eV": 22, "2 eV": 17, "3 eV": 13, "5 eV": 5.0}, "plasmonic_quality_−ε1/ε2_at_633_nm": 0.3, "colour_CIELAB": {"L*": 79, "a*": 2, "b*": -3, "C*": 3}, "sunlight_absorbed_by_an_opaque_piece_percent": 36, "daylight_through_a_10_nm_film_percent": 24, "width_of_hyperbolic_range_eV": 0.0, "absorption_of_a_small_sphere_in_water_um2_per_um3": {"400 to 700 nm": 16, "700 to 1350 nm": 5.1}, "mean_interband_ε2_from_800_to_2500_nm": 36}, "structure": {"cell": {"a": 4.01, "b": 7.363, "c": 9.846}, "sites": [["Ca", "2a", 0, 0, 0], ["Pd", "4j", 0.5, 0, 0.2552], ["Al", "2d", 0.5, 0, 0.5], ["Al", "8l", 0, 0.1887, 0.3492]], "relaxed_in": "r²SCAN", "starting_structure": "a calculated one from the Open Quantum Materials Database"}, "ground_state": {"method": "r²SCAN", "program": "dft", "energy_above_hull_meV_per_atom": 45, "magnetic_order": "none"}, "notes_on_the_results": {"notes": ["The free electrons' plasma energy is 5.30 eV (5.8 along a, 4.9 along b and 5.2 along c). The plasmon is given for light polarised along a, where the crystal conducts best. With the transitions between bands, the lowest plasmon lies at 14.47 eV, where that polarisation's ε₁ rises through zero and ε₂, with the free electrons' part, is 0.56.", "For light polarised along a, the ε₂ of the transitions between bands is already over 1 at 0.3 eV, the lowest energy that is looked at, so no onset is given. A clear window, in which it stays under 1 just above the plasmon, is looked for only where the plasmon lies under 5 eV.", "At 633 nm, depending on the polarisation, it reflects 62% along a, 56% along b and 57% along c, a contrast of 5 points by the unrounded values.", "The absorption of a small sphere of it in water has no strong, clear peak between 0.5 and 5 eV, but rises to 104 μm² per μm³ by 5 eV. The sphere's plasmon needs ε₁ near −3.5 and a small ε₂.", "From 2.12 eV to 2.27 eV, ε₁ is negative for one polarisation and positive for another. But to count as hyperbolic it has to be larger in size than ε₂ in both, and no such range is 0.05 eV wide. Within that stretch it comes nearest at 2.20 eV, where ε is −3.2 + 15i along a, 1.7 + 19i along b and −0.38 + 17i along c."]}, "run_times": {"this_property": ["r²SCAN single point with independent-particle optics (8 atoms, 432 k-points, 216-point k-mesh for the optics, 90 bands, k·p interpolation between the k-points): 55 s on 4 vCPUs (AMD EPYC)."]}}